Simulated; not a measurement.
{"step": "Pt(CH3)3(Cp)* → Pt(CH2)(CH3)2(Cp)* + H*", "covered_by": "N(CH3)2*, 6 in the cell, or 3.8 a nm²", "abbreviations": {"Cp": "cyclopentadienyl, C5H5"}, "face": "PtSi(011)", "about": "Part of a network of reactions for the thermal atomic layer deposition of PtSi on itself. The slab was cut from the crystal at rev-vdW-DF2's lattice (a = 5.657, b = 3.626, c = 5.967 Å), and is 8.2 Å thick, with its lowest 50% of atoms held and Si outermost. In rev-vdW-DF2 it had the lowest surface energy of 37 endings of 9 low-index faces that aren't polar, each in its smallest cell, at chemical potentials midway between those of the film's equilibria with its two neighbouring solids. In rev-vdW-DF2's tests of this slab with Cl, CO and an adatom, a finer k-mesh than the energies' moved an energy of adsorption by up to 0.02 eV (1.4%), and more held layers by 0.11 eV (9.7%), where the percentages are of those energies' mean size.", "method": "Plane-wave PAW DFT in our DFT code. rev-vdW-DF2 made the structures and vibrations, from starts that learned potentials proposed, and r²SCAN+rVV10, optB88-vdW and RPBE are single points on those structures. optB88-vdW is close kin to rev-vdW-DF2, so their agreement shows little. RPBE has no dispersion, so it binds large fragments too weakly, to the slab and to each other. A star marks what is adsorbed. Energies are electronic, with no zero-point energy unless they say so. PET-MAD ran with D3 dispersion. The slab is Pt48Si48, with its lowest 48 atoms held, in a cell of 1.58 nm² by 30 Å, with a dipole correction. Its k-mesh is 2×2 shifted for structures and 2×2 shifted for energies, which are extrapolated from a Gaussian smearing of 0.2 eV. Each energy had a search for lower electronic states. rev-vdW-DF2's also tested for a magnet, and the other methods have spin only where it found one. In a bond or a structure the slab's atoms are marked (s) and the layer's (l), and z is from the slab's highest atom under the layer alone. Atoms count as bonded within 1.22 times the sum of their covalent radii plus 0.1 Å, and hollows of different stacking aren't told apart. Wavenumbers are with the slab held still, so by the reduced mass the stretch of a bond to one of its atoms is too low, by up to about half where that atom is much the lighter. The layer is held still too, so the stretch of a heavy atom's bond to one of its light atoms can be several times too low. The layer's copies are spectators, and whatever the equation names is added to them. Every structure has that same count, which stay whole on the slab but are arranged anew, and its energy is taken against the layer alone, as its own search arranged it, which needn't be the lowest way. What is added can squeeze the spectators into the rest of a small cell, which can cost more than on a wide face at this coverage. Only a metal atom that is added, bare or in a complex, may bond to spectators, and not if one of its ligands is their like. Any other bond to one counts as another species, and so as another step. Whether such a layer would form, or last at a process's temperature, isn't tested here. Each reactant and product is at its lowest found, in a cell of its own with the whole layer. But Pt(CH3)3(Cp)* was sought by landing the free molecule, so a lower form may lie behind a barrier. A path may pass through such a form, and the values still count from the given one.", "the_layer_alone_in_rev-vdW-DF2": {"copies_by_their_bonds": {"N to 1 Si": 6}}, "search": "The learned potential PET-MAD began 18 scans and 40 guesses with the bonds half made, tried tops in 80 further arrangements of the spectators, and refined the lowest. DFT tried 2 of its lowest paths, and a lower one may exist. Moves between sites, of the spectators too, are taken to be faster than the step.", "known_errors": ["Against 15 barriers of small molecules on Ru, Rh, Ir and NiAl, derived from measurements (three are those of functionals that match molecular beams, one of them RPBE), the mean absolute error was 0.41 eV (46% of the mean size) in rev-vdW-DF2, 0.50 (55%) in r²SCAN+rVV10, 0.35 (39%) in optB88-vdW and 0.16 (18%) in RPBE. On average rev-vdW-DF2 put the 7 from the gas 0.56 eV (77%) too low, the 5 splittings on the surface 0.29 eV (31%) too low and the 3 recombinations 0.28 eV (22%) too high. In rev-vdW-DF2, 29 differences between them of over 0.2 eV (0.87 on average) were 58% off, and 86% had the right sign. So rev-vdW-DF2 missed our pass mark (0.2 eV and 25%, with differences under 50% off and 85% right in sign). RPBE met it. Trends between faces are barely tested. No measured case had a halogen, a precursor or a large ligand, or was on Mo or a silicide.", "In all 26 whole reactions that were checked against tabulated enthalpies (of metal halides, carbonyls and RuO₄), all four methods put the way from the gaseous precursor to the film too far uphill, by a mean 1.6 to 1.9 eV a molecule (47% to 57% of the mean size). Their spread doesn't show this error, and how it's shared among the steps is unknown.", "That check is of clean faces. Among spectators only two values were checked, water's binding among O on Ru and CO's barrier to burning among O on Rh (with 0.44 of a layer, against the measured 0.5), and the mean absolute error was 0.18 eV (20% of the mean size) in rev-vdW-DF2, 0.33 (37%) in r²SCAN+rVV10, 0.18 (21%) in optB88-vdW and 0.27 (30%) in RPBE. These are too few for a pass.", "A lower arrangement may exist. A fragment that is no step's reactant has seldom had such a start.", "Of 161 random states and tops on covered faces, a search twice as long from another seed found one lower by over 0.1 eV for 29 (18%), by 1.12 eV at most, and only a higher one for 25. It found one for 1 of the 2 that had none.", "In 14 random cases with no spin in the narrower cells, VASP's r²SCAN+rVV10 gave the saddles' heights over their two ends within 0.008 eV of this program's on average (1.0% of their mean size), and 0.04 eV at worst."], "outcome": "The top is a saddle that was converged on DFT's forces, with a negative curvature along its mode. DFT relaxations from its two sides gave the structures before and after it. Those could stop at 0.05 eV/Å, so either may be a shelf and no true minimum.", "top_above_the_reactants_eV": {"covered": {"rev-vdW-DF2": 1.67, "r²SCAN+rVV10": 1.48, "optB88-vdW": 1.64, "RPBE": 2.14, "range": "0.66 eV, 38% of their mean size (0.19 eV without RPBE)"}, "clean": {"r²SCAN+rVV10": 1.15, "optB88-vdW": 1.19, "RPBE": 1.34}}, "top_above_the_free_molecule_eV": {"covered": {"rev-vdW-DF2": 1.16, "r²SCAN+rVV10": 0.88, "optB88-vdW": 0.92, "RPBE": 2.51, "range": "1.63 eV, 119% of their mean size (0.28 eV without RPBE)", "signs": "agree"}, "clean": {"r²SCAN+rVV10": 0.09, "optB88-vdW": 0.28, "RPBE": 1.46}}, "rise_of_the_top_from_the_clean_face_eV": {"r²SCAN+rVV10": 0.79, "optB88-vdW": 0.64, "RPBE": 1.05, "signs": "agree"}, "rates": {"about": "By transition-state theory, at kT/h over the highest in free energy of the top and the two sides, with no tunnelling, diffusion or count of equivalent paths. Where two fragments meet, a constant is per site, and is to be multiplied by both coverages. The adsorbate's atoms vibrate harmonically on a rigid slab, with imaginary modes and those under 50 cm⁻¹ raised to that, which understates the entropy of what is loosely bound. They leave out the layer's own vibrations and the entropy of its arrangements. The products apart have no energy here, so no rise to them is counted.", "°C": [200, 300, 400], "forward": {"rev-vdW-DF2_zero_point_change_to_the_top_eV": -0.18, "rev-vdW-DF2_prefactor_over_the_top_at_300_°C_per_s": "9.7e+11", "log10_rate_constant_per_s": {"rev-vdW-DF2": [-4.0, -1.1, 0.9], "r²SCAN+rVV10": [-1.9, 0.5, 2.3], "optB88-vdW": [-3.6, -0.8, 1.1], "RPBE": [-8.9, -5.2, -2.6], "range": [7.0, 5.7, 4.9], "range_without_RPBE": [2.1, 1.6, 1.4]}}, "from_the_gas": {"about": "Of an ideal gas that is trapped at every collision, and then either leaves or takes this step, on 15 sites a nm². It assumes a free way to where the path begins, which may be a ready hole in the layer, so the real chance may be orders of magnitude lower.", "collisions_per_site_and_s_at_10_Pa": [4600.0, 4200.0, 3900.0], "log10_chance_per_collision_if_the_way_in_is_free": {"rev-vdW-DF2": [-17.3, -15.2, -13.7], "r²SCAN+rVV10": [-14.3, -12.8, -11.6], "optB88-vdW": [-14.8, -13.1, -11.9], "RPBE": [-31.6, -27.1, -23.8], "range": [17.3, 14.3, 12.2], "range_without_RPBE": [3.0, 2.4, 2.1]}}}, "in_rev-vdW-DF2": {"apart": {"Pt(CH3)3(Cp)*": "it lies clear of the slab"}, "along_the_path": {"before": {"eV_against_the_top_on_the_structures_mesh": -1.62, "parting_C6–H8_Å": 1.1, "bonded": "it lies clear of the slab"}, "top": {"eV_against_the_top_on_the_structures_mesh": 0.0, "parting_C6–H8_Å": 1.95, "bonded": "H to 1 Si"}, "after": {"eV_against_the_top_on_the_structures_mesh": -0.16, "parting_C6–H8_Å": 2.85, "bonded": "H to 1 Si"}}, "at_the_top": {"bonds_to_the_slab_Å": {"H8–Si(s)": [1.58]}, "own_bonds_Å": {"Pt1–C2": 2.07, "Pt1–C6": 2.0, "Pt1–C10": 2.08, "Pt1–C14": 2.36, "Pt1–C16": 2.37, "C14–C16": 1.43, "Pt1–C18": 2.38, "C16–C18": 1.43, "Pt1–C20": 2.38, "C18–C20": 1.42, "Pt1–C22": 2.37, "C14–C22": 1.42, "C20–C22": 1.44}, "bader_charge_e": -0.39, "bader_charges_e": {"Pt1": 0.51, "C2": -0.07, "C6": -0.18, "C10": -0.09, "C14": -0.07, "C16": -0.1, "C18": -0.08, "C20": -0.09, "C22": -0.1}, "work_function_eV": {"the_layer_alone": 3.67, "with_it": 3.3}, "moment_of_the_cell_μB": 0.76, "wavenumbers_cm-1": "239i 31 38 51 64 75 88 109 142 158 178 201 219 236 245 262 276 284 393 530 546 565 567 614 751 769 772 789 802 814 819 833 841 848 856 861 880 885 992 1004 1045 1047 1109 1202 1223 1246 1269 1316 1337 1341 1405 1409 1413 1420 1426 1430 2944 2945 2977 3023 3030 3050 3069 3107 3127 3135 3147 3157 3165", "to_the_nearest_spectators_Å": ["H7–H(l) 2.24", "H17–H(l) 2.36", "H3–C(l) 2.74"], "structure_Å": "Pt1 0.00 0.00 4.76; C2 0.84 1.87 5.06; H3 1.52 2.13 4.24; H4 0.03 2.60 5.12; H5 1.39 1.85 6.01; C6 0.02 0.43 2.82; H7 0.17 1.47 2.50; H8 1.40 0.05 1.49; H9 -0.63 -0.17 2.17; C10 1.97 -0.68 4.65; H11 2.65 0.02 5.14; H12 2.26 -0.82 3.61; H13 2.00 -1.65 5.18; C14 -1.42 0.11 6.65; H15 -1.35 0.96 7.32; C16 -2.25 0.04 5.48; H17 -2.96 0.80 5.15; C18 -2.03 -1.23 4.87; H19 -2.50 -1.59 3.96; C20 -1.07 -1.94 5.64; H21 -0.69 -2.93 5.43; C22 -0.68 -1.10 6.74; H23 0.03 -1.35 7.52; Si(s) 1.84 -0.01 -0.02; H(l) 0.64 3.42 1.50; H(l) -2.36 2.22 3.36; C(l) 3.69 1.94 2.57"}}, "notes": ["Pt(CH3)3(Cp)* is bound differently on the clean face (C to 1 Si), so the two faces' values are of unlike states.", "In RPBE the reactant lies above the free molecule at this structure, so barriers and rates from that state mean little there."], "run_times": ["a search for a fragment's layers with the learned potential PET-MAD (204 atoms): 10,237 s on 16 vCPUs (AMD EPYC).", "anneals by molecular dynamics, and relaxations with a learned potential, and not DFT (150 atoms): 107 s on one shared H100.", "relaxations with a learned potential, and not DFT (150 atoms): 2 s on one shared H100.", "rev-vdW-DF2 relaxation of a slab in our DFT code, 4 runs (150 atoms): 152 to 258 s each on 16 vCPUs (AMD EPYC).", "rev-vdW-DF2 single point on a slab in our DFT code, with a search for lower electronic states, 4 runs (150 to 173 atoms): 44 to 966 s each on 16 vCPUs (AMD EPYC, Intel Xeon).", "a search for a fragment's poses with the learned potential PET-MAD (119 atoms): 1,479 s on 16 vCPUs (Intel Xeon).", "a search for a step's saddles with the learned potential PET-MAD, 2 runs (119 to 173 atoms): 1,613 to 4,827 s each on 16 vCPUs (AMD EPYC).", "a search for a fragment's poses among spectators with the learned potential PET-MAD (173 atoms): 1,132 s on 16 vCPUs (Intel Xeon).", "rev-vdW-DF2 search for a saddle and its ends in our DFT code, with the learned potential PET-MAD choosing the steps (173 atoms): 16,888 s on 16 vCPUs (Intel Xeon).", "r²SCAN+rVV10 single point on a slab in our DFT code, with a search for lower electronic states, 2 runs (150 to 173 atoms): 237 to 706 s each on 16 vCPUs (AMD EPYC, Intel Xeon).", "optB88-vdW single point on a slab in our DFT code, with a search for lower electronic states, 2 runs (150 to 173 atoms): 64 to 479 s each on 16 vCPUs (AMD EPYC, Intel Xeon).", "RPBE single point on a slab in our DFT code, with a search for lower electronic states, 2 runs (150 to 173 atoms): 46 to 349 s each on 16 vCPUs (AMD EPYC, Intel Xeon).", "rev-vdW-DF2 force constants of an adsorbate by finite differences in our DFT code, 4 runs (173 atoms): 1,573 to 6,684 s each on 16 vCPUs (Intel Xeon)."]}